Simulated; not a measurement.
{"material": "HfO2 with Ce on 37.5% of the cation sites, stress-free", "series": ["HfO2 with n Ce on cation sites, in a cell of 32 formula units, stress-free: the number n changes", "Fluorite oxides with 12 Ce on cation sites, in a cell of 32 formula units, stress-free: the host changes", "HfO2 with 12 X on cation sites, in a cell of 32 formula units, stress-free: the element X changes"], "method": "Plane-wave PAW DFT in our DFT code, with static nuclei, in a neutral periodic cell of 32 formula units, Hf20Ce12O64. Structures were searched with the learned potential PET-MAD, which also proposed the steps, and relaxed on r²SCAN+rVV10's forces at the k-point (¼, ¼, ¼). Values in r²SCAN, PBEsol and LDA are each relaxed again in that functional, on its own lattice, and HSE06's are single points on the r²SCAN+rVV10 structures. Energies, gaps and charges are taken on four k-points that include Γ, after a search for lower electronic states, which also tries spin in the main method, and in the others if the gap is narrow. A gap is between the last filled and the first empty level there, a defect's included. The smooth cutoff is centred at 570 eV, or 510 eV in HSE06. The cell's edges are free and its angles held. The polar phase's long axis is a, its polar and spacer layers alternate along b, and its polar axis is c. Space groups are those of the pure oxides. The starting state was tested for a plateau by relaxing its atoms further, towards 0.001 eV/Å, and then its cell if they moved, and any fall of over 0.5 meV per formula unit was kept. The reversed states and any minimum on a route weren't tested so. The cations are in one fixed quasi-random arrangement. Coordinations are Hoppe's effective ones, with their weighted bond lengths. The dopants' and vacancies' sites aren't searched again in the reversed state, so it can differ in energy. Uniform reversal is a climbing elastic band on which the rows of anions along c are held in step, as is the ions' net shift along a and b. The atoms are otherwise free. A barrier is its top over the starting state. That top wasn't tested for a second unstable direction, so a lower way may lie beside it. The polarisation is half the charge that a reversal moves along c, by Berry phases. Those phases, and the images' and the reversed state's energies, are at (¼, ¼, ¼). The steepest slope is the field along c at which the band's own path would run downhill throughout. Nothing is relaxed in a field, so it only estimates the intrinsic coercive field. Real films switch by nuclei and moving walls, at lower fields. The free path holds no atoms, and its barrier depends on the cell's size. It was searched with PET-MAD, on which its way between the saddles rests. The other methods have only the saddle that is highest in the main one.", "known_errors": ["The checks against measurements give mean differences, for r²SCAN+rVV10 unless another method is named. Our marks were set beforehand. A value's is in brackets, and changes between compositions or stresses have to be within 50% of their size, with 80% going the right way.", "The polarisation by the tetragonal route, against spontaneous ones inferred from Y-doped HfO2 films: 12% off on 3 values (mark 20%). This met our marks.", "That polarisation, against √3 times the remanent one of (111) HfO2 films with Ce, Y or Zr: 2.1 times as large on 5 values (mark 20%); the changes are 46% off; 2 of 2 go the right way. This missed our marks. A remanent value counts only the part of a film that is polar and switches.", "The steepest slope of a uniform reversal's energy against its polarisation, on the route where it's least, against the coercive fields along c of (111) HfO2 films with Ce, Y or Zr: 7.7 times as large on 5 values (mark 50%). This missed our marks. Films switch by nuclei and moving walls.", "Barriers have no measured values. Other dopants weren't checked, nor the effects of vacancies or strain.", "VASP's r²SCAN+rVV10 differs by 4% on 22 barriers (of 74 meV per formula unit on average).", "In undoped crystals, on 24 barriers (of 106 meV per formula unit on average), the differences from the RPA are 5% for r²SCAN+rVV10, 7% for r²SCAN, 5% for PBEsol, 9% for LDA and 12% for HSE06.", "The free path is searched twice, the second time harder, and the lower sound one is kept. ", "Our DFT code warns that the Berry phases' mesh is coarse, but 2×2×4 k-points changed 15 polarisations by 0.3% at most.", "Another quasi-random arrangement of the dopants changed 48 uniform barriers by 11% on average, and 37 meV per formula unit at most."], "doubts": ["Some of these results are doubtful; see the notes after them."], "starting_state": {"r²SCAN+rVV10": {"a_b_c_A": [5.338, 5.194, 5.216], "volume_per_cation_site_A3": 36.15, "by_element": {"Ce": {"coordination": 6.9, "bond_A": 2.287, "bader_charge_e": 2.41}, "Hf": {"coordination": 6.6, "bond_A": 2.144, "bader_charge_e": 2.73}, "O": {"coordination": 3.3, "bond_A": 2.185, "bader_charge_e": -1.3}}, "mean_anion_shifts_from_fluorite_A": {"tetragonal_along_a": 0.281, "polar_along_c": 0.178, "antipolar_along_c": 0.184}}, "gap_eV": {"r²SCAN+rVV10": 2.2, "HSE06": 3.71}}, "uniform_reversal": {"by the tetragonal structure": {"motion": "The threefold oxygens go back through their fluorite sites, and the same layers end polar.", "barrier_meV_per_formula_unit": {"r²SCAN+rVV10": 4.1, "HSE06": 6.1}, "polarisation_uC_per_cm2": {"r²SCAN+rVV10": 31.1, "r²SCAN": 31.1}, "steepest_slope_as_a_field_there_and_back_MV_per_cm": {"r²SCAN+rVV10": [2.4, 3.1], "r²SCAN": [3.6, 4.2]}, "reversed_state's_energy_meV_per_formula_unit": {"r²SCAN+rVV10": -8.3, "r²SCAN": -8.6}, "r²SCAN+rVV10": {"band": "It began as a straight one by the undistorted tetragonal structure, since a band by way of the relaxed tetragonal minimum was higher.", "anions'_mean_travel_against_the_cations_A": 0.361, "effective_charge_of_an_anion_over_that_travel_e": -1.94, "images": {"charge_switched_uC_per_cm2": [0.0, 4.3, 9.0, 13.1, 20.4, 27.0, 32.3, 36.9, 41.6, 47.0, 52.8, 57.7, 62.1], "energy_meV_per_formula_unit": [0.0, 1.4, 3.8, 4.1, 2.1, -1.1, -3.0, -3.5, -3.1, -1.9, -3.1, -6.4, -8.3], "largest_force_left_eV_per_A": 0.04}}, "top": {"r²SCAN+rVV10": {"a_b_c_A": [5.311, 5.194, 5.208], "volume_per_cation_site_A3": 35.92, "by_element": {"Ce": {"coordination": 7.3, "bond_A": 2.3, "bader_charge_e": 2.41}, "Hf": {"coordination": 6.5, "bond_A": 2.145, "bader_charge_e": 2.73}, "O": {"coordination": 3.3, "bond_A": 2.193, "bader_charge_e": -1.31}}, "mean_anion_shifts_from_fluorite_A": {"tetragonal_along_a": 0.247, "polar_along_c": 0.096, "antipolar_along_c": 0.084}}, "gap_eV": {"r²SCAN+rVV10": 2.26, "HSE06": 3.74}}}, "with the layers changing roles": {"motion": "The spacer layers turn polar as the polar ones turn into spacers. Halfway is the Pbcn structure, or the tetragonal one where the antipolar shift vanishes.", "no_band_to_a_reversed_state": "In r²SCAN+rVV10 the reversed state relaxed to a structure nearer to the tetragonal phase. It ended 0.33 Å rms from the pure tetragonal phase, with 2 atoms over 0.7 Å from its sites, and 16% of the way to the antipolar phase."}, "across the cation planes": {"motion": "The threefold oxygens go on through a plane of cations, by the Pbcm structure. That moves charge the opposite way to the other two routes.", "barrier_meV_per_formula_unit": {"r²SCAN+rVV10": 148.3, "r²SCAN": 159.6, "HSE06": 178.5}, "polarisation_uC_per_cm2": {"r²SCAN+rVV10": 84.6, "r²SCAN": 83.6}, "steepest_slope_as_a_field_there_and_back_MV_per_cm": {"r²SCAN+rVV10": [12.6, 13.2], "r²SCAN": [13.5, 14.5]}, "reversed_state's_energy_meV_per_formula_unit": {"r²SCAN+rVV10": -1.6, "r²SCAN": -1.4}, "r²SCAN+rVV10": {"anions'_mean_travel_against_the_cations_A": 0.947, "effective_charge_of_an_anion_over_that_travel_e": -2.02, "images": {"charge_switched_uC_per_cm2": [0.0, 7.2, 15.2, 25.4, 39.9, 60.9, 85.7, 99.8, 115.2, 130.2, 143.6, 153.7, 161.8, 169.2], "energy_meV_per_formula_unit": [0.0, 3.6, 15.2, 38.7, 79.3, 128.2, 148.1, 141.3, 118.1, 83.3, 44.0, 18.4, 3.7, -1.6], "largest_force_left_eV_per_A": 0.07}}, "top": {"r²SCAN+rVV10": {"a_b_c_A": [5.379, 5.147, 5.123], "volume_per_cation_site_A3": 35.45, "by_element": {"Ce": {"coordination": 6.5, "bond_A": 2.28, "bader_charge_e": 2.4}, "Hf": {"coordination": 6.2, "bond_A": 2.123, "bader_charge_e": 2.71}, "O": {"coordination": 3.0, "bond_A": 2.159, "bader_charge_e": -1.3}}, "mean_anion_shifts_from_fluorite_A": {"tetragonal_along_a": 0.375, "polar_along_c": 0.645, "antipolar_along_c": 0.642}}, "gap_eV": {"r²SCAN+rVV10": 1.86, "HSE06": 3.37}}}}, "easiest_uniform_route": {"r²SCAN+rVV10": "by the tetragonal structure", "HSE06": "by the tetragonal structure"}, "lowest_free_path_found": {"search": "PET-MAD relaxed 8 paths, towards 2 reversed states. The one that was kept, by its r²SCAN+rVV10 top, began as the route by the tetragonal structure, taken as a moving front. It has 3 high summits in PET-MAD, of which r²SCAN+rVV10 refined 1.", "barrier_meV_per_formula_unit": {"r²SCAN+rVV10": 0.3, "r²SCAN": 1.4, "HSE06": 1.2}, "r²SCAN+rVV10": {"barrier_eV_per_cell": 0.01, "barrier_over_the_lowest_uniform_one": 0.07, "rows_of_oxygen_at_the_top": {"under a fifth of the way": 8, "on their way": 0, "over four fifths of the way": 0}}, "top": {"r²SCAN+rVV10": {"a_b_c_A": [5.329, 5.192, 5.217], "volume_per_cation_site_A3": 36.09, "by_element": {"Ce": {"coordination": 7.1, "bond_A": 2.293, "bader_charge_e": 2.41}, "Hf": {"coordination": 6.6, "bond_A": 2.144, "bader_charge_e": 2.73}, "O": {"coordination": 3.3, "bond_A": 2.188, "bader_charge_e": -1.3}}, "mean_anion_shifts_from_fluorite_A": {"tetragonal_along_a": 0.267, "polar_along_c": 0.153, "antipolar_along_c": 0.151}}, "gap_eV": {"r²SCAN+rVV10": 2.23, "HSE06": 3.73}}}, "changes": {"from": "HfO2, stress-free", "the barrier to uniform reversal by the tetragonal structure, in meV per formula unit": {"r²SCAN+rVV10": -81.5, "HSE06": -74.1, "methods_agree_on_the_sign": "yes among these, but the polar phase isn't kept in PBEsol and LDA"}, "the barrier to uniform reversal across the cation planes, in meV per formula unit": {"r²SCAN+rVV10": -19.4, "r²SCAN": -22.4, "HSE06": -21.6, "methods_agree_on_the_sign": "yes among these, but the polar phase isn't kept in PBEsol and LDA"}, "the barrier on the lowest free path found, in meV per formula unit": {"r²SCAN+rVV10": -60.6, "r²SCAN": -64.0, "methods_agree_on_the_sign": "yes among these, but the polar phase isn't kept in PBEsol and LDA", "note": "The two paths lead to different reversed states, by different routes, which the methods can rank differently."}, "the polarisation that reverses by the tetragonal structure, in μC/cm²": {"r²SCAN+rVV10": -22.8, "r²SCAN": -21.1, "methods_agree_on_the_sign": "yes among these, but the polar phase isn't kept in PBEsol and LDA"}, "the polarisation that reverses across the cation planes, in μC/cm²": {"r²SCAN+rVV10": 16.4, "r²SCAN": 14.3, "methods_agree_on_the_sign": "yes among these, but the polar phase isn't kept in PBEsol and LDA"}}, "r²SCAN+rVV10_structure_at_the_top_by_the_tetragonal_structure": {"cell_A": [[10.623, 0.0, 0.0], [0.0, 10.388, 0.0], [0.0, 0.0, 10.415]], "fractional_positions": {"Ce": "0.0095 0.0009 0.0077; 0.0098 0.9967 0.5117; 0.0009 0.2553 0.2616; 0.2483 0.5036 0.2533; 0.4948 0.2377 0.2556; 0.4918 0.4962 0.5136; 0.4972 0.7536 0.7608; 0.7562 0.2477 0.0066; 0.7464 0.4980 0.2636; 0.7473 0.4952 0.7601; 0.7520 0.7497 0.0107; 0.7511 0.7530 0.5056", "Hf": "0.9907 0.2510 0.7495; 0.0116 0.5095 0.9983; 0.0091 0.5125 0.5026; 0.9962 0.7443 0.2534; 0.9927 0.7419 0.7543; 0.2464 0.9997 0.2499; 0.2398 0.0093 0.7571; 0.2528 0.2532 0.9922; 0.2557 0.2418 0.5005; 0.2353 0.5098 0.7497; 0.2645 0.7445 0.0070; 0.2627 0.7524 0.5067; 0.5100 0.0034 0.0018; 0.4976 0.0030 0.5080; 0.4891 0.2432 0.7579; 0.4983 0.4920 0.0056; 0.4990 0.7502 0.2550; 0.7465 0.0021 0.2558; 0.7427 0.0100 0.7462; 0.7536 0.2398 0.5046", "O": "0.1556 0.1364 0.1298; 0.1213 0.1333 0.3835; 0.1453 0.1412 0.6368; 0.1094 0.1472 0.8764; 0.1044 0.3917 0.1334; 0.1383 0.3838 0.4069; 0.0757 0.4019 0.6577; 0.1619 0.3981 0.8972; 0.1401 0.6450 0.1266; 0.1098 0.6402 0.3850; 0.1385 0.6381 0.6284; 0.1094 0.6391 0.8792; 0.0941 0.8947 0.1708; 0.1736 0.8903 0.4067; 0.1008 0.8858 0.6690; 0.1756 0.8947 0.9089; 0.3914 0.0960 0.1285; 0.3565 0.1088 0.3858; 0.3938 0.1295 0.6261; 0.3537 0.1187 0.8781; 0.3551 0.3626 0.1257; 0.3782 0.3612 0.3874; 0.3275 0.3709 0.6409; 0.4042 0.3594 0.8898; 0.3997 0.6184 0.1290; 0.3577 0.6292 0.3844; 0.3742 0.6264 0.6376; 0.3510 0.6105 0.8878; 0.3359 0.8470 0.1654; 0.4197 0.8572 0.4069; 0.3459 0.8842 0.6434; 0.4089 0.8615 0.9161; 0.6406 0.1131 0.1293; 0.6092 0.1097 0.3846; 0.6425 0.1325 0.6293; 0.5991 0.1269 0.8729; 0.6019 0.3784 0.1387; 0.6382 0.3610 0.4005; 0.5838 0.3763 0.6557; 0.6415 0.3807 0.8997; 0.6362 0.6281 0.1365; 0.6050 0.6244 0.3790; 0.6308 0.6286 0.6329; 0.6030 0.6223 0.8901; 0.5892 0.8769 0.1323; 0.6541 0.8718 0.3680; 0.6055 0.8915 0.6302; 0.6541 0.8915 0.8809; 0.8858 0.1195 0.1366; 0.8500 0.1194 0.3814; 0.8899 0.1227 0.6311; 0.8567 0.1157 0.8696; 0.8617 0.3737 0.1399; 0.8904 0.3734 0.4084; 0.8344 0.3474 0.6484; 0.9133 0.3689 0.8905; 0.9027 0.6220 0.1314; 0.8728 0.6210 0.3820; 0.8952 0.6196 0.6317; 0.8702 0.6154 0.8834; 0.8494 0.8688 0.1548; 0.9090 0.8637 0.3913; 0.8528 0.8716 0.6557; 0.9152 0.8547 0.8971"}}, "notes_on_the_results": {"doubts": ["The cell that is listed as the polar phase is strongly distorted, and lies 39% of the way to the tetragonal phase. The other energies count from it.", "In PBEsol, the polar phase relaxed to a structure nearer to the tetragonal phase. It ended 0.29 Å rms from the pure tetragonal phase, with 0 atoms over 0.7 Å from its sites, and 12% of the way to the antipolar phase.", "In LDA, the polar phase relaxed to a structure nearer to the tetragonal phase. It ended 0.21 Å rms from the pure tetragonal phase, with 0 atoms over 0.7 Å from its sites, and 16% of the way to the antipolar phase."]}, "run_times": ["tighter r²SCAN+rVV10 relaxations of the phases in our DFT code, 8 runs (96 atoms): 74 to 141 s each on 8 vCPUs (AMD EPYC, Intel Xeon).", "one route's r²SCAN+rVV10 relaxations and elastic bands in our DFT code, with starts and steps from PET-MAD, 4 runs (96 atoms): 477 to 1,586 s each on 8 vCPUs (AMD EPYC).", "a search for paths with PET-MAD, and its r²SCAN+rVV10 saddles in our DFT code, 2 runs (96 atoms): 556 to 840 s each on 16 vCPUs (AMD EPYC).", "r²SCAN+rVV10 single points in our DFT code, with a search for lower electronic states and Bader charges (96 atoms): 1,170 s on 16 vCPUs (AMD EPYC).", "the phases, bands and saddle relaxed again in r²SCAN, in our DFT code, with steps from PET-MAD (96 atoms): 2,099 s on 8 vCPUs (AMD EPYC).", "tighter r²SCAN relaxations of the phases in our DFT code (96 atoms): 242 s on 8 vCPUs (AMD EPYC).", "r²SCAN single points in our DFT code, with a search for lower electronic states (96 atoms): 465 s on 16 vCPUs (AMD EPYC).", "the phases, bands and saddle relaxed again in PBEsol, in our DFT code, with steps from PET-MAD (96 atoms): 423 s on 8 vCPUs (AMD EPYC).", "tighter PBEsol relaxations of the phases in our DFT code (96 atoms): 137 s on 8 vCPUs (Intel Xeon).", "PBEsol single points in our DFT code, with a search for lower electronic states (96 atoms): 102 s on 16 vCPUs (AMD EPYC).", "the phases, bands and saddle relaxed again in LDA, in our DFT code, with steps from PET-MAD (96 atoms): 476 s on 8 vCPUs (AMD EPYC).", "tighter LDA relaxations of the phases in our DFT code (96 atoms): 127 s on 8 vCPUs (AMD EPYC).", "LDA single points in our DFT code, with a search for lower electronic states (96 atoms): 89 s on 16 vCPUs (Intel Xeon).", "HSE06 single points in our DFT code, with a search for lower electronic states (96 atoms): 93 s on one H200.", "r²SCAN+rVV10 single points in our DFT code, with a search for lower electronic states and Berry phases (96 atoms): 1,215 s on 16 vCPUs (AMD EPYC).", "r²SCAN single points in our DFT code, with a search for lower electronic states and Berry phases (96 atoms): 991 s on 16 vCPUs (AMD EPYC).", "r²SCAN+rVV10 single points in our DFT code, with a search for lower electronic states (96 atoms): 152 s on 16 vCPUs (AMD EPYC)."]}